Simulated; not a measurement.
{"formula": "BaLaCl5", "space_group": "C2/c", "property": "orbital make-up of the electronic states", "method": {"name": "r²SCAN+rVV10, with Löwdin's projections of the states", "program": "our DFT code", "known_error": "In our tests on 61 crystals, our DFT code and VASP agreed within 0.05 eV on a centre and 1 point on a share nine times in ten, but another choice of orbitals often changes a share by 10 to 60% of itself, and typically moves a centre by 0.1 eV, or by 0.3 for an early metal's d and 0.7 for a metal's p."}, "notes": ["Our DFT code projects the states on free atoms' orbitals, made orthogonal by Löwdin's method, and our own script averages over energy, so counts and shares are approximate.", "A shell's centre is the mean energy of the middle 80% of its filled states, over all its element's atoms, and its marks are the means around their 10% and 90% points. Its count includes its share of the bonds, so a formally empty shell has one too.", "Energies are from the valence-band top, and states are counted down to −12 eV, or −17 for Ba 5p, La 5d and Cl 3p. A shell may have gaps between its marks, so its centre is a mean and needn't be a level. Weight in a distant band can pull a mark far out, and the centre too.", "The shares of the highest filled and the lowest empty state are means over any states that are degenerate with them. Those within 0.3 eV can differ, since a flatter band nearby can outweigh that state.", "The rest of the states lies in shells that aren't named, such as most elements' outer s, or in no orbital, as between the atoms. Most metals' empty p shells aren't projected on, so their neighbours' counts and shares take in part of that weight.", "The empty d shell of Ba is projected on for the shares, and not for the counts.", "The d shells of Ba and La are wide enough to take in part of the neighbours' states, so their weight in the filled states can be too high.", "The f shell of La is empty in the free atom, so its count is mixed in from other states, and its weight in the filled states depends much on the projection.", "r²SCAN puts the empty f levels of La too low, so their share of the lowest empty states can be too high.", "These states are calculated without spin–orbit coupling, which would split Ba 5p.", "The remaining notes are on the crystal's structure and ground state.", "The gap of a halide in r²SCAN+rVV10 is typically 25 to 35% too narrow, by our tests."], "caution": "The crystal's structure or ground state is in some doubt; see the notes after the results.", "structure": {"cell": {"a": 5.559, "b": 19.661, "c": 6.95, "beta": 92.97}, "sites": [["Ba", "4e", 0, 0.1747, 0.25], ["La", "4e", 0, 0.4213, 0.25], ["Cl", "4e", 0, 0.8691, 0.25], ["Cl", "8f", 0.0063, 0.3074, 0.9918], ["Cl", "8f", 0.2484, 0.464, 0.6049]], "relaxed_in": "r²SCAN+rVV10", "starting_structure": "a calculated one from the Alexandria database"}, "values": {"filled_shells": {"Ba 5p": {"electrons_per_atom": 6.0, "centre_eV": -10.96, "lower_mark_eV": -11.2, "upper_mark_eV": -10.8}, "La 5d": {"electrons_per_atom": 1.6, "centre_eV": null, "lower_mark_eV": null, "upper_mark_eV": -1.2}, "La 4f": {"electrons_per_atom": 0.2, "centre_eV": -1.31, "lower_mark_eV": -2.3, "upper_mark_eV": -0.5}, "Cl 3p": {"electrons_per_atom": 5.6, "centre_eV": -1.54, "lower_mark_eV": -2.7, "upper_mark_eV": -0.5}}, "shares_within_0.3_eV_of_the_valence_band_top_percent": {"Cl 3p": 97, "La 4f": 1, "Ba 5d": 1, "the rest": 1}, "shares_within_0.3_eV_of_the_conduction_band_bottom_percent": {"La 4f": 95, "La 5d": 2, "Cl 3p": 1, "Ba 5d": 1, "the rest": 1}, "shares_of_the_highest_filled_state_percent": {"Cl 3p": 98, "La 4f": 1, "the rest": 1}, "shares_of_the_lowest_empty_state_percent": {"La 4f": 95, "La 5d": 3, "Ba 5d": 1, "the rest": 1}}, "ground_state": {"method": "r²SCAN+rVV10", "program": "our DFT code", "energy_above_hull_meV_per_atom": 10, "magnetic_order": "none"}, "notes_on_the_results": {"notes": ["Part of La 5d lies far down, among the s bands, which pull its lower mark down to −13.7 eV, and can pull its centre too, which comes out at −3.87 eV, so neither is given as a value.", "The highest energy at which Ba 5p holds most of the states is −10.70 eV, and the next band begins 7.60 eV above that.", "The remaining notes are on the crystal's structure and ground state.", "Learned potentials relaxed some other structures of this formula and put them higher, and DFT didn't calculate them, so one may still be lower."]}, "run_times": {"this_property": ["Our DFT code, r²SCAN+rVV10 single point with density of states, 2 runs (14 atoms, 100 k-points, 968-point k-mesh for the density of states): 38 s to 2.0 min each on 16 vCPUs.", "Of these, the runs added for the analysis of the shells (methods run: r²SCAN+rVV10) used 10 vCPU-minutes.", "Of these, the runs added for the analysis of the band edges (methods run: r²SCAN+rVV10) used 32 vCPU-minutes.", "A calculation may also rest on runs that weren't added for it."]}}